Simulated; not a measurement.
{"formula": "Sr2Bi2O5", "space_group": "Pnma", "property": "an insulator's optical gap, which is its quasiparticle gap less the exciton's binding", "method": {"name": "G₀W₀ with the Bethe–Salpeter equation, starting from the crystal as relaxed in r²SCAN", "program": "dft", "as_run": ["Optical gap by G₀W₀ and the Bethe–Salpeter equation, in the DFT code, from r²SCAN's states on its structure from r²SCAN. Spin–orbit coupling, phonons and the ions' screening are left out."], "by_quantity": ["optical gap: G₀W₀ and the Bethe–Salpeter equation, for the lowest exciton, which may be dark or indirect"], "in_general": "The lowest singlet exciton's binding energy is taken off G₀W₀'s gap from r²SCAN, which copper can make 1 eV too low. Spin–orbit coupling, phonons and the ions' screening are left out. The result missed 45 measured optical gaps above 3 eV by 0.4 eV on average, against HSE06's 0.8. It was 0.3 eV too high in d⁰ and f⁰ oxides under 5 eV, probably partly because our basis is incomplete, and averaged 0.3 too low above 5 eV. The DFT code calculates the quasiparticle levels and solves the equation. Our own scripts extrapolate both in k-points and basis, subtract the binding from the gap, and use the Wannier–Mott formula for an exciton that is too wide.", "caveats": ["No parameter was fitted to measurement, but r²SCAN is G₀W₀'s usual start here because it came nearest to measured gaps in tests, which may have included this crystal.", "It has also been described in Cmcm. This is the ordered structure in its subgroup Pnma."]}, "notes": ["Optical gap by G₀W₀ and the Bethe–Salpeter equation, in the DFT code, from r²SCAN's states on its structure from r²SCAN. Spin–orbit coupling, phonons and the ions' screening are left out."], "values": {"optical_gap_by_G₀W₀_and_the_Bethe–Salpeter_equation_in_eV": 3.36, "energy_of_the_lowest_direct_exciton_by_G₀W₀_and_the_Bethe–Salpeter_equation_in_eV": 3.41, "excess_of_the_least_direct_gap_over_the_band_gap_by_G₀W₀_before_the_exciton_in_eV": 0.05, "binding_energy_of_the_exciton_that_the_optical_gap_counts_in_eV": 0.62, "band_gap_by_G₀W₀_before_the_exciton_in_eV": 3.98, "is_found_to_have_a_dark_or_weak_lowest_exciton_with_no_bright_line_within_0.4_eV_(counted_as_no_if_its_brightness_isn't_calculated)": false}, "structure": {"cell": {"a": 14.389, "b": 6.184, "c": 7.671}, "sites": [["Sr", "4c", 0.0533, 0.25, 0.1233], ["Sr", "4c", 0.0661, 0.25, 0.6267], ["Bi", "4c", 0.3089, 0.25, 0.3691], ["Bi", "4c", 0.3162, 0.25, 0.8837], ["O", "4c", 0.2582, 0.25, 0.6283], ["O", "8d", 0.0863, 0.5102, 0.3674], ["O", "8d", 0.0928, 0.511, 0.8821]], "relaxed_in": "r²SCAN", "starting_structure": "a calculated one from the Materials Project"}, "notes_on_the_results": {"notes": ["Band gap by G₀W₀: 3.98 eV, indirect, from Γ to a point near k = (0, 0.27, 0). At their nearest, the two edges' k-points lie 0.28 Å⁻¹ apart. The least direct gap is 4.03 eV, at Γ. Other k-points, in another valley or along a flat band, lie so near an edge in energy that whether the gap is direct is too close to tell. Taken at face value, the conduction band is 0.05 eV higher at Γ than at a point near k = (0, 0.27, 0). Here k is in the reciprocal axes of the conventional cell.", "On r²SCAN's bands, all moved by one shift, the equation binds the lowest singlet exciton by 0.63 eV below the least direct gap, with an electronic permittivity of 3.76 in the random-phase approximation, after numerical corrections to the 0.68 and 0.63 eV that meshes of 12 and 24 k-points give. On G₀W₀'s own levels, by a run on a coarse mesh, that becomes 0.62 eV.", "The lowest singlet (2 states alike) is dark, with an oscillator strength under 0.0001 per nm³. It sets the optical gap all the same, since it can still absorb a little, by itself or with a phonon. The first bright line lies about 55 meV above it.", "Optical gap: 3.36 eV, with a numerical error of about 0.10 eV. The binding energy is taken off the band gap, which lies a little under the least direct one.", "Spin–orbit coupling narrows r²SCAN's gap by 0.06 eV, which isn't included."], "on_the_method": {"uncertainty_of_the_calculation": {"optical gap": "0.1 eV"}}}, "run_times": {"this_calculation": ["G₀W₀@r²SCAN quasiparticle energies with their ground state, 3 runs (36 atoms): from 46 s (4 k-points, 1,710 bands, 100 eV screening cutoff) to 3.3 min (8 k-points, 1,710 bands, 100 eV screening cutoff) on 16 vCPUs (AMD EPYC), summing to 6.1 min.", "G₀W₀@r²SCAN quasiparticle energies with their ground state (36 atoms, 2 k-points, 1,710 bands, 100 eV screening cutoff): 84 s on 4 vCPUs (AMD EPYC).", "G₀W₀@r²SCAN quasiparticle energies with their ground state, 2 runs (36 atoms, 2 k-points): 2.2 min (3,477 bands, 165 eV screening cutoff) and 6.2 min (6,691 bands, 260 eV screening cutoff) on 60 vCPUs (AMD EPYC).", "r²SCAN single point with band energies, 2 runs (36 atoms, 18 k-points): 17 s (bands at 1 k-point) and 18 s (bands at 2 k-points) on 4 vCPUs (AMD EPYC).", "r²SCAN single point with band energies, 3 runs (36 atoms, 60 k-points): from 18 s (bands at 1 k-point) to 2.1 min (bands at 53 k-points) on 16 vCPUs, summing to 2.7 min.", "r²SCAN DFPT permittivity and Born charges with their ground state (36 atoms, 40 k-points, 192-point k-mesh for the field's response in a reduced basis): 25 min on 16 vCPUs (Intel Xeon).", "BSE@r²SCAN singlet and triplet excitons with their ground state and RPA screening, 4 runs (36 atoms, 40 valence and 11 conduction bands, 548 empty bands in the screening, 50 eV screening cutoff): from 2.4 min (8 k-points) to 8.8 min (24 k-points) on 16 vCPUs, summing to 18 min.", "BSE@r²SCAN singlet and triplet excitons with their ground state and RPA screening (36 atoms, 8 k-points, 68 valence and 47 conduction bands, 1,789 empty bands in the screening, 110 eV screening cutoff): 9.4 min on 32 vCPUs (AMD EPYC).", "BSE@G₀W₀@r²SCAN singlet exciton with its quasiparticle energies and ground state (36 atoms, 12 k-points, 40 valence and 11 conduction bands, 1,550 empty bands in the screening, 100 eV screening cutoff): 32 min on 16 vCPUs (AMD EPYC).", "r²SCAN+SOC single point with band energies (36 atoms, 18 k-points, with a search for the band edges over many further k-points): 46 s on 16 vCPUs (AMD EPYC).", "Together these used 36 vCPU-hours."]}}